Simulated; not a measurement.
{"formula": "Tl3Al13S21", "space_group": "Cm", "property": "electric field gradients and quadrupole couplings", "method": {"name": "r²SCAN", "program": "dft", "known_error": "In our tests on 74 crystals, 83 quadrupole couplings of various elements lay typically 10% from the measured ones, and within 25% four times in five, though small ones can be far off."}, "notes": ["The gradients are for atoms at rest. Vzz is the tensor's principal value of largest size. A coupling is the size of eQVzz/h, for the isotope's tabulated quadrupole moment Q (Stone, IAEA, INDC(NDS)-0833, 2021). A site's number counts its element's sites in the structure's order.", "Spin–orbit coupling is left out, which can move the gradients at and beside Tl. In our tests it moved some heavy elements' by next to nothing, and Bi's in Bi₂Se₃ by over half.", "The remaining notes are on the crystal's structure and ground state.", "The gap in r²SCAN is typically 20 to 30% too narrow, by our tests.", "With spin–orbit coupling a gap in r²SCAN is usually too narrow, so it needn't be nearer the real one than the gap without."], "caution": "Some of these results are doubtful; see the notes after them.", "values": {"sites": {"Tl1": {"Vzz_1e21_V_per_m2": -8.57, "asymmetry": 0.55}, "Tl2": {"Vzz_1e21_V_per_m2": 5.99, "asymmetry": 0.28}, "Tl3": {"Vzz_1e21_V_per_m2": -5.61, "asymmetry": 0.39}, "Tl4": {"Vzz_1e21_V_per_m2": -8.06, "asymmetry": 0.69}, "Tl5": {"Vzz_1e21_V_per_m2": -4.94, "asymmetry": 0.48}, "Tl6": {"Vzz_1e21_V_per_m2": -5.13, "asymmetry": 0.33}, "Al1": {"Vzz_1e21_V_per_m2": 1.94, "asymmetry": 0.78, "Vzz_axis": "at 85° to its shortest bond (to S)", "isotope": "27Al", "quadrupole_coupling_size_MHz": 6.86, "highest_NQR_line_MHz": 1.88}, "Al2": {"Vzz_1e21_V_per_m2": -1.42, "asymmetry": 0.8, "Vzz_axis": "along b", "isotope": "27Al", "quadrupole_coupling_size_MHz": 5.03, "highest_NQR_line_MHz": 1.37}, "Al3": {"Vzz_1e21_V_per_m2": -2.02, "asymmetry": 0.17, "Vzz_axis": "towards a neighbouring S", "isotope": "27Al", "quadrupole_coupling_size_MHz": 7.16, "highest_NQR_line_MHz": 2.14}, "Al4": {"Vzz_1e21_V_per_m2": -2.4, "asymmetry": 0.68, "Vzz_axis": "at 29° to its shortest bond (to S)", "isotope": "27Al", "quadrupole_coupling_size_MHz": 8.52, "highest_NQR_line_MHz": 2.38}, "Al5": {"Vzz_1e21_V_per_m2": -2.3, "asymmetry": 0.15, "Vzz_axis": "towards a neighbouring S", "isotope": "27Al", "quadrupole_coupling_size_MHz": 8.15, "highest_NQR_line_MHz": 2.43}, "Al6": {"Vzz_1e21_V_per_m2": -2.77, "asymmetry": 0.57, "Vzz_axis": "at 23° to its shortest bond (to S)", "isotope": "27Al", "quadrupole_coupling_size_MHz": 9.82, "highest_NQR_line_MHz": 2.79}, "Al7": {"Vzz_1e21_V_per_m2": -2.17, "asymmetry": 0.79, "Vzz_axis": "at 29° to its shortest bond (to S)", "isotope": "27Al", "quadrupole_coupling_size_MHz": 7.7, "highest_NQR_line_MHz": 2.11}, "Al8": {"Vzz_1e21_V_per_m2": 1.37, "asymmetry": 0.63, "Vzz_axis": "at 86° to its shortest bond (to S)", "isotope": "27Al", "quadrupole_coupling_size_MHz": 4.84, "highest_NQR_line_MHz": 1.36}, "Al9": {"Vzz_1e21_V_per_m2": -2.0, "asymmetry": 0.88, "Vzz_axis": "at 33° to its shortest bond (to S)", "isotope": "27Al", "quadrupole_coupling_size_MHz": 7.07, "highest_NQR_line_MHz": 1.91}, "Al10": {"Vzz_1e21_V_per_m2": -2.57, "asymmetry": 0.65, "Vzz_axis": "along b", "isotope": "27Al", "quadrupole_coupling_size_MHz": 9.12, "highest_NQR_line_MHz": 2.56}, "Al11": {"Vzz_1e21_V_per_m2": -2.4, "asymmetry": 0.33, "Vzz_axis": "at 22° to its shortest bond (to S)", "isotope": "27Al", "quadrupole_coupling_size_MHz": 8.5, "highest_NQR_line_MHz": 2.5}, "Al12": {"Vzz_1e21_V_per_m2": -2.26, "asymmetry": 0.51, "Vzz_axis": "towards a neighbouring S", "isotope": "27Al", "quadrupole_coupling_size_MHz": 8.0, "highest_NQR_line_MHz": 2.29}, "Al13": {"Vzz_1e21_V_per_m2": -1.63, "asymmetry": 0.66, "Vzz_axis": "at 34° to its shortest bond (to S)", "isotope": "27Al", "quadrupole_coupling_size_MHz": 5.78, "highest_NQR_line_MHz": 1.62}, "Al14": {"Vzz_1e21_V_per_m2": -1.83, "asymmetry": 0.17, "Vzz_axis": "towards a neighbouring S", "isotope": "27Al", "quadrupole_coupling_size_MHz": 6.48, "highest_NQR_line_MHz": 1.93}, "S1": {"Vzz_1e21_V_per_m2": -7.24, "asymmetry": 0.63, "isotope": "33S", "quadrupole_coupling_size_MHz": 12.2, "highest_NQR_line_MHz": 6.46}, "S2": {"Vzz_1e21_V_per_m2": -6.84, "asymmetry": 0.81, "isotope": "33S", "quadrupole_coupling_size_MHz": 11.5, "highest_NQR_line_MHz": 6.34}, "S3": {"Vzz_1e21_V_per_m2": -7.48, "asymmetry": 0.32, "isotope": "33S", "quadrupole_coupling_size_MHz": 12.5, "highest_NQR_line_MHz": 6.38}, "S4": {"Vzz_1e21_V_per_m2": -7.25, "asymmetry": 0.28, "isotope": "33S", "quadrupole_coupling_size_MHz": 12.2, "highest_NQR_line_MHz": 6.16}, "S5": {"Vzz_1e21_V_per_m2": -7.04, "asymmetry": 0.03, "isotope": "33S", "quadrupole_coupling_size_MHz": 11.8, "highest_NQR_line_MHz": 5.91}, "S6": {"Vzz_1e21_V_per_m2": -7.74, "asymmetry": 0.17, "isotope": "33S", "quadrupole_coupling_size_MHz": 13.0, "highest_NQR_line_MHz": 6.52}, "S7": {"Vzz_1e21_V_per_m2": -7.05, "asymmetry": 0.87, "isotope": "33S", "quadrupole_coupling_size_MHz": 11.8, "highest_NQR_line_MHz": 6.62}, "S8": {"Vzz_1e21_V_per_m2": -7.59, "asymmetry": 0.09, "isotope": "33S", "quadrupole_coupling_size_MHz": 12.7, "highest_NQR_line_MHz": 6.38}, "S9": {"Vzz_1e21_V_per_m2": -7.17, "asymmetry": 0.09, "isotope": "33S", "quadrupole_coupling_size_MHz": 12.0, "highest_NQR_line_MHz": 6.02}, "S10": {"Vzz_1e21_V_per_m2": -8.29, "asymmetry": 0.04, "isotope": "33S", "quadrupole_coupling_size_MHz": 13.9, "highest_NQR_line_MHz": 6.96}, "S11": {"Vzz_1e21_V_per_m2": -6.46, "asymmetry": 0.26, "isotope": "33S", "quadrupole_coupling_size_MHz": 10.8, "highest_NQR_line_MHz": 5.48}, "S12": {"Vzz_1e21_V_per_m2": -7.69, "asymmetry": 0.51, "isotope": "33S", "quadrupole_coupling_size_MHz": 12.9, "highest_NQR_line_MHz": 6.72}, "S13": {"Vzz_1e21_V_per_m2": -6.26, "asymmetry": 0.74, "isotope": "33S", "quadrupole_coupling_size_MHz": 10.5, "highest_NQR_line_MHz": 5.72}, "S14": {"Vzz_1e21_V_per_m2": -6.17, "asymmetry": 0.93, "isotope": "33S", "quadrupole_coupling_size_MHz": 10.4, "highest_NQR_line_MHz": 5.87}, "S15": {"Vzz_1e21_V_per_m2": -8.34, "asymmetry": 0.55, "isotope": "33S", "quadrupole_coupling_size_MHz": 14.0, "highest_NQR_line_MHz": 7.34}, "S16": {"Vzz_1e21_V_per_m2": -8.16, "asymmetry": 0.58, "isotope": "33S", "quadrupole_coupling_size_MHz": 13.7, "highest_NQR_line_MHz": 7.22}, "S17": {"Vzz_1e21_V_per_m2": -7.66, "asymmetry": 0.08, "isotope": "33S", "quadrupole_coupling_size_MHz": 12.8, "highest_NQR_line_MHz": 6.43}, "S18": {"Vzz_1e21_V_per_m2": -7.3, "asymmetry": 0.13, "isotope": "33S", "quadrupole_coupling_size_MHz": 12.3, "highest_NQR_line_MHz": 6.14}, "S19": {"Vzz_1e21_V_per_m2": -6.78, "asymmetry": 0.09, "isotope": "33S", "quadrupole_coupling_size_MHz": 11.4, "highest_NQR_line_MHz": 5.7}, "S20": {"Vzz_1e21_V_per_m2": -5.94, "asymmetry": 0.95, "isotope": "33S", "quadrupole_coupling_size_MHz": 9.97, "highest_NQR_line_MHz": 5.69}, "S21": {"Vzz_1e21_V_per_m2": -7.78, "asymmetry": 0.54, "isotope": "33S", "quadrupole_coupling_size_MHz": 13.1, "highest_NQR_line_MHz": 6.83}, "S22": {"Vzz_1e21_V_per_m2": -6.61, "asymmetry": 0.12, "isotope": "33S", "quadrupole_coupling_size_MHz": 11.1, "highest_NQR_line_MHz": 5.56}, "S23": {"Vzz_1e21_V_per_m2": -8.28, "asymmetry": 0.53, "isotope": "33S", "quadrupole_coupling_size_MHz": 13.9, "highest_NQR_line_MHz": 7.26}, "S24": {"Vzz_1e21_V_per_m2": -6.05, "asymmetry": 0.78, "isotope": "33S", "quadrupole_coupling_size_MHz": 10.1, "highest_NQR_line_MHz": 5.56}}}, "structure": {"cell": {"a": 25.377, "b": 15.017, "c": 9.315, "beta": 103.71}, "sites": [["Tl", "2a", 0, 0, 0], ["Tl", "2a", 0.0698, 0, 0.5511], ["Tl", "2a", 0.2912, 0, 0.6268], ["Tl", "2a", 0.3605, 0, 0.2058], ["Tl", "2a", 0.6331, 0, 0.3172], ["Tl", "2a", 0.7637, 0, 0.9847], ["Al", "2a", 0.5887, 0, 0.8818], ["Al", "2a", 0.8964, 0, 0.553], ["Al", "4b", 0.0203, 0.3715, 0.5419], ["Al", "4b", 0.0319, 0.2497, 0.2268], ["Al", "4b", 0.0936, 0.2665, 0.8953], ["Al", "4b", 0.1517, 0.2537, 0.5598], ["Al", "4b", 0.1634, 0.1211, 0.2255], ["Al", "4b", 0.2124, 0.1242, 0.8816], ["Al", "4b", 0.2674, 0.3757, 0.5326], ["Al", "4b", 0.2803, 0.2497, 0.225], ["Al", "4b", 0.3423, 0.2537, 0.8914], ["Al", "4b", 0.3975, 0.2663, 0.5574], ["Al", "4b", 0.4084, 0.3732, 0.2162], ["Al", "4b", 0.4609, 0.1269, 0.8806], ["S", "2a", 0.1215, 0, 0.2773], ["S", "2a", 0.2594, 0, 0.9499], ["S", "2a", 0.5085, 0, 0.9588], ["S", "2a", 0.5653, 0, 0.629], ["S", "2a", 0.8163, 0, 0.6292], ["S", "2a", 0.8742, 0, 0.299], ["S", "4b", 0.0056, 0.3786, 0.3011], ["S", "4b", 0.0138, 0.253, 0.9684], ["S", "4b", 0.0715, 0.2529, 0.6419], ["S", "4b", 0.1246, 0.2443, 0.3051], ["S", "4b", 0.1352, 0.1339, 0.9692], ["S", "4b", 0.139, 0.3862, 0.9788], ["S", "4b", 0.188, 0.1229, 0.6369], ["S", "4b", 0.1938, 0.3813, 0.6215], ["S", "4b", 0.2496, 0.3769, 0.2881], ["S", "4b", 0.2529, 0.1219, 0.3008], ["S", "4b", 0.2628, 0.2478, 0.9685], ["S", "4b", 0.319, 0.2539, 0.6348], ["S", "4b", 0.3743, 0.2485, 0.306], ["S", "4b", 0.3785, 0.3825, 0.9732], ["S", "4b", 0.3837, 0.1231, 0.9467], ["S", "4b", 0.4423, 0.133, 0.627], ["S", "4b", 0.4473, 0.3827, 0.6376], ["S", "4b", 0.4986, 0.3782, 0.2837]], "relaxed_in": "r²SCAN", "starting_structure": "a measured one from the Crystallography Open Database"}, "ground_state": {"method": "r²SCAN", "program": "dft", "energy_above_hull_meV_per_atom": 0, "magnetic_order": "none"}, "notes_on_the_results": {"notes": ["By Löwdin's projections, Al10's p orbital along the axis of Vzz holds 0.57 electrons, and the two across it 0.51 each on average; Al4's p orbital along the axis of Vzz holds 0.56 electrons, and the two across it 0.51 each on average; Al6's p orbital along the axis of Vzz holds 0.58 electrons, and the two across it 0.50 each on average. These counts move charge from anions to cations, so they compare only between sites with like neighbours, and to about 0.03 electron. In our tests an imbalance of under 0.2 electron followed the gradient poorly.", "We haven't compared a gradient at Tl1, Tl2, Tl3, Tl4, Tl5 and Tl6 with measurement, so the known error doesn't cover it.", "Where the asymmetry is near 1, Vzz's sign and axis say little.", "The remaining notes are on the crystal's structure and ground state.", "The ground state's band edges weren't searched for again with spin–orbit coupling, so its gap with that may be too wide."]}, "run_times": {"this_property": ["r²SCAN single point with electric field gradients (74 atoms, 32 k-points): 74 s on 16 vCPUs (AMD EPYC).", "r²SCAN single point (74 atoms, 32 k-points): 1.9 min on 16 vCPUs (AMD EPYC).", "Together these used 51 vCPU-minutes."]}}